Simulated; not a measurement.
{"step": "CF3C(O)CC(O)CF(O)O* → CF3C(O)CC(O)CFO* + O*", "face": "Cu(111)", "about": "Part of a network of reactions for the thermal atomic layer deposition of Cu on itself. The slab was cut from the crystal at rev-vdW-DF2's lattice (a = 3.608 Å), and is 6.2 Å thick, with its lowest 50% of atoms held. In rev-vdW-DF2's tests of this slab with Cl, CO and an adatom, a finer k-mesh than the energies' moved an energy of adsorption by up to 0.02 eV (1.4%), a wider cell (where the site was the same) by 0.03 eV (2.2%), and more held layers by 0.04 eV (3.0%), where the percentages are of those energies' mean size.", "method": "Plane-wave PAW DFT in our DFT code. rev-vdW-DF2 made the structures and vibrations, from starts that learned potentials proposed, and r²SCAN+rVV10, optB88-vdW and RPBE are single points on those structures. optB88-vdW is close kin to rev-vdW-DF2, so their agreement shows little, and RPBE has no dispersion, so it binds large fragments too weakly. A star marks what is adsorbed. Each fragment is alone in its cell on a clean face, where a film that grows is crowded and rough. Energies are electronic, with no zero-point energy unless they say so. The slab is Cu100, with its lowest 50 atoms held, in a cell of 1.41 nm² by 25 Å, with a dipole correction. Its k-mesh is 2×2 shifted for structures and 3×3 shifted for energies, which are extrapolated from a Gaussian smearing of 0.2 eV. Each energy had a search for lower electronic states. rev-vdW-DF2's also tested for a magnet, and the other methods have spin only where it found one. Wavenumbers are with the slab held still, so by the reduced mass the stretch of a bond to one of its atoms is too low, by up to about half where that atom is much the lighter. Reactants and products are each at their lowest found, and apart, from runs that aren't among those timed here. Atoms count as bonded within 1.22 times the sum of their covalent radii plus 0.1 Å, and hollows of different stacking aren't told apart.", "search": "The learned potential PET-MAD began 18 scans and 40 guesses with the bonds half made, and refined the lowest, which it also tried at 24 other places. Another learned potential climbed from 32 copies of the lowest tops. DFT tried 4 of the lowest paths, and a lower one may exist. Moves between sites and conformers are taken to be faster than the step. One calculator jumped between all these structures, which is the likely cause of any warning on its trajectory's energy.", "known_errors": ["Against 15 barriers of small molecules on Ru, Rh, Ir and NiAl, derived from measurements (three are those of functionals that match molecular beams, one of them RPBE), the mean absolute error was 0.41 eV (46% of the mean size) in rev-vdW-DF2, 0.50 (55%) in r²SCAN+rVV10, 0.35 (39%) in optB88-vdW and 0.16 (18%) in RPBE. On average rev-vdW-DF2 put the 7 from the gas 0.56 eV (77%) too low, the 5 splittings on the surface 0.29 eV (31%) too low and the 3 recombinations 0.28 eV (22%) too high. In rev-vdW-DF2, 29 differences between them of over 0.2 eV (0.87 on average) were 58% off, and 86% had the right sign. So rev-vdW-DF2 missed our pass mark (0.2 eV and 25%, with differences under 50% off and 85% right in sign). RPBE met it. Trends between faces are barely tested. No measured case had a halogen, a precursor or a large ligand, or was on Mo or a silicide.", "A random 162 steps were searched again on PET-MAD alone, about three times as hard and from another seed. In rev-vdW-DF2 its top was over 0.1 eV lower (about 14% of a typical barrier) in 24, and that much higher in 11. Only 10 of the lower ones were converged saddles that lead to the products, and those were at most 0.5 eV lower.", "As a test of the program alone, VASP made r²SCAN+rVV10 single points on the same structures for 1099 steps of smaller fragments without spin. Its barriers differed from our DFT code's by a mean 0.004 eV (0.6% of their mean size), and by at most 0.03."], "outcome": "The top is a saddle that was converged on DFT's forces, with a negative curvature along its mode. DFT relaxations from its two sides gave the structures before and after it. Those could stop at 0.05 eV/Å, so either may be a shelf and no true minimum.", "top_above_the_reactants_eV": {"rev-vdW-DF2": 0.35, "r²SCAN+rVV10": 0.56, "optB88-vdW": 0.32, "RPBE": 0.09, "range": "0.47 eV, 142% of their mean size (0.24 eV without RPBE)"}, "reaction_energy_eV": {"rev-vdW-DF2": -0.27, "r²SCAN+rVV10": -0.13, "optB88-vdW": -0.31, "RPBE": -0.66, "range": "0.53 eV, 155% of their mean size (0.18 eV without RPBE)", "signs": "agree"}, "rates": {"about": "By transition-state theory, at kT/h over the highest in free energy of the top and the two sides, with no tunnelling, diffusion or count of equivalent paths. Where two fragments meet, a constant is per site, and is to be multiplied by both coverages. The adsorbate's atoms vibrate harmonically on a rigid slab, with imaginary modes and those under 50 cm⁻¹ raised to that, which understates the entropy of what is loosely bound.", "°C": [200, 300, 400], "forward": {"rev-vdW-DF2_zero_point_change_to_the_top_eV": -0.02, "rev-vdW-DF2_prefactor_over_the_top_at_300_°C_per_s": "1.1e+13", "log10_rate_constant_per_s": {"rev-vdW-DF2": [9.4, 10.1, 10.6], "r²SCAN+rVV10": [7.2, 8.3, 9.0], "optB88-vdW": [9.8, 10.4, 10.8], "RPBE": [12.3, 12.4, 12.6], "range": [5.1, 4.1, 3.6], "range_without_RPBE": [2.6, 2.1, 1.8]}}, "backward": {"rev-vdW-DF2_zero_point_change_to_the_top_eV": -0.03, "rev-vdW-DF2_prefactor_over_the_top_at_300_°C_per_s": "1.3e+12", "log10_rate_constant_per_s": {"rev-vdW-DF2": [5.7, 6.8, 7.6], "r²SCAN+rVV10": [5.0, 6.3, 7.1], "optB88-vdW": [5.7, 6.8, 7.6], "RPBE": [4.4, 5.7, 6.7], "range": [1.3, 1.1, 0.9], "range_without_RPBE": [0.7, 0.5, 0.5]}}}, "in_rev-vdW-DF2": {"apart": {"CF3C(O)CC(O)CF(O)O*": "C to 2 Cu; C to 1 Cu; O to 2 Cu (×3)", "O*": "O to 3 Cu", "CF3C(O)CC(O)CFO*": "O to 2 Cu; C to 2 Cu; O to 1 Cu"}, "along_the_path": {"before": {"eV_against_the_top_on_the_structures_mesh": -0.09, "parting_C10–O11_Å": 1.47, "bonded": "C to 2 Cu; O to 1 Cu (×2); O to 3 Cu"}, "top": {"eV_against_the_top_on_the_structures_mesh": 0.0, "parting_C10–O11_Å": 1.79, "bonded": "C to 2 Cu; O to 1 Cu (×2); O to 3 Cu"}, "after": {"eV_against_the_top_on_the_structures_mesh": -0.13, "parting_C10–O11_Å": 2.48, "bonded": "C to 2 Cu; O to 1 Cu (×2); O to 3 Cu"}}, "at_the_top": {"bonds_to_the_slab_Å": {"C3–Cu(s)": [2.06, 2.06], "O5–Cu(s)": [1.95], "O11–Cu(s)": [1.93, 1.96, 1.98], "O12–Cu(s)": [1.99]}, "own_bonds_Å": {"O1–C2": 1.22, "C2–C3": 1.5, "C3–C4": 1.4, "C4–O5": 1.28, "C4–C6": 1.55, "C6–F7": 1.35, "C6–F8": 1.35, "C6–F9": 1.35, "C2–C10": 1.57, "C10–O12": 1.26, "C10–F13": 1.35}, "bader_charge_e": -2.02, "bader_charges_e": {"O1": -1.07, "C2": 1.0, "C3": -0.37, "C4": 0.77, "O5": -1.1, "C6": 1.77, "F7": -0.62, "F8": -0.61, "F9": -0.62, "C10": 1.56, "O11": -0.94, "O12": -1.16, "F13": -0.62}, "work_function_eV": {"clean": 5.04, "with_it": 6.08}, "d_band_centre_of_the_bonded_atoms_when_clean_eV": -2.45, "largest_move_of_a_slab_atom_Å": 0.15, "wavenumbers_cm-1": "264i 17 33 56 82 97 118 133 147 165 201 248 254 262 293 354 381 417 448 471 494 521 556 591 629 682 691 726 775 817 1003 1091 1115 1118 1154 1288 1388 1404 1654", "structure_Å": "O1 0.00 0.00 3.06; C2 1.03 -0.24 2.46; C3 1.25 -1.51 1.69; C4 1.42 -2.70 2.42; O5 1.40 -3.90 1.96; C6 1.66 -2.68 3.94; F7 2.52 -3.66 4.30; F8 0.50 -2.88 4.61; F9 2.20 -1.51 4.37; C10 2.17 0.84 2.44; O11 1.39 1.84 1.16; O12 3.34 0.60 2.05; F13 2.06 1.66 3.50; Cu(s) -0.03 -1.78 0.09; Cu(s) 2.53 -1.75 0.09; Cu(s) 1.26 -4.08 0.03; Cu(s) 2.62 2.74 -0.01; Cu(s) 1.20 0.38 -0.13; Cu(s) -0.08 2.66 0.14; Cu(s) 3.87 0.43 0.13"}}, "notes": ["Whatever has over nine atoms other than H is in a wider cell than the rest. Each energy is taken against its own cell's clean slab."], "run_times": ["a search for a fragment's poses with the learned potential PET-MAD (113 atoms): 1,643 s on 16 vCPUs (AMD EPYC).", "a search for a step's saddles with the learned potential PET-MAD (113 atoms): 1,064 s on 16 vCPUs (AMD EPYC).", "rev-vdW-DF2 search for a saddle and its ends in our DFT code, with the learned potential PET-MAD choosing the steps, 2 runs (113 atoms): 534 to 1,210 s each on 16 vCPUs (AMD EPYC).", "rev-vdW-DF2 relaxation of a slab in our DFT code (100 atoms): 52 s on 16 vCPUs (AMD EPYC).", "rev-vdW-DF2 single point on a slab in our DFT code, with a search for lower electronic states, 3 runs (100 to 113 atoms): 39 to 2,754 s each on 16 vCPUs (AMD EPYC, Intel Xeon).", "r²SCAN+rVV10 single point on a slab in our DFT code, with a search for lower electronic states, 2 runs (100 to 113 atoms): 264 to 520 s each on 16 vCPUs (AMD EPYC, Intel Xeon).", "optB88-vdW single point on a slab in our DFT code, with a search for lower electronic states, 2 runs (100 to 113 atoms): 114 to 194 s each on 16 vCPUs (AMD EPYC, Intel Xeon).", "RPBE single point on a slab in our DFT code, with a search for lower electronic states, 2 runs (100 to 113 atoms): 115 to 118 s each on 16 vCPUs (Intel Xeon).", "searches for saddles and their ends with a learned potential, and not DFT (113 atoms): 10 s on one shared H100.", "rev-vdW-DF2 force constants of an adsorbate by finite differences in our DFT code, 3 runs (113 atoms): 997 to 2,914 s each on 16 vCPUs (AMD EPYC, Intel Xeon)."]}